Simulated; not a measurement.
{"formula": "Sc5Sb4Te", "space_group": "Immm", "property": "surface energy and work function", "of": {"face": "(0 0 1)", "termination": "half a plane of ScTe, with Sb at 2.06 Å beneath it as cut"}, "method": {"name": "r²SCAN+rVV10 on a slab", "program": "dft", "known_error": "In our r²SCAN tests, work functions were 0.2 eV too low on average and up to 0.7 (37 faces of 16 crystals), and five elements' mean surface energies within 21% of measurement; compounds' are untested."}, "notes": ["The surface stress is rough: in our test on one face of a metal, it went from 0.8 to 1.9 N/m with the mesh and the thickness.", "The cut leaves half of one plane on each side, and a face that ends in a whole plane can have very different values.", "The cut breaks 8.2 Sc–Sb (2.92 Å) and 8.2 Sc–Te (3.00 Å) bonds per nm², for the two new faces together.", "The slab is bare and stoichiometric. A learned potential (PET-OMat) chose its cut and starting positions, from which r²SCAN+rVV10 relaxed it. A reconstruction may have been missed, and no other thickness was tried.", "The values leave out spin–orbit coupling."], "values": {"surface_energy_J_per_m2": 0.91, "work_function_eV": 3.41, "tensile_surface_stress_averaged_over_directions_N_per_m": 0.8, "outer_atoms_move_out_from_slab_middle_A": {"Sc": -0.41, "Te": 0.09}}, "structure": {"cell": {"a": 4.145, "b": 5.854, "c": 20.718}, "sites": [["Sc", "2a", 0, 0, 0], ["Sc", "4i", 0, 0, 0.1993], ["Sc", "4i", 0, 0, 0.3956], ["Sb", "4j", 0.5, 0, 0.0993], ["Sb", "4j", 0.5, 0, 0.2991], ["Te", "2d", 0.5, 0, 0.5]], "relaxed_in": "r²SCAN+rVV10", "starting_structure": "a calculated one from the Alexandria database", "slab": {"atoms": 40, "thickness_A": 20.7, "surface_cell": {"a": 5.85, "b": 8.29, "gamma": 90.0}}}, "ground_state": {"method": "r²SCAN+rVV10", "program": "dft", "energy_above_hull_meV_per_atom": 5, "magnetic_order": "none"}, "run_times": {"this_property": ["The learned potential PET-OMat, first guess at the structure, which DFT may not use (10 atoms): 7 s on 4 vCPUs (Intel Xeon).", "The learned potential PET-OMat, screening and relaxations of candidate slabs, 3 runs (at most 112 atoms): from 35 s (1 face) to 2.9 min (14 faces) on 16 vCPUs, summing to 4.5 min.", "r²SCAN+rVV10 relaxation in a fixed cell, 2 runs (40 atoms, cell with vacuum, 4 steps): 45 s (18 k-points) and 62 s (35 k-points) on 16 vCPUs (AMD EPYC).", "r²SCAN+rVV10 single point, 4 runs: from 44 s (10 atoms, 966 k-points) to 80 s (20 atoms, 490 k-points) on 16 vCPUs (AMD EPYC), summing to 4.2 min.", "r²SCAN+rVV10 single point (20 atoms, 420 k-points): 6 s on one H100 GPU.", "r²SCAN+rVV10 relaxation in a fixed cell (60 atoms, 20 k-points, cell with vacuum, 5 steps): 3.1 min on 16 vCPUs (Intel Xeon).", "r²SCAN+rVV10 single point (60 atoms, 35 k-points, cell with vacuum): 2.6 min on 16 vCPUs (Intel Xeon).", "Together these used 4.3 vCPU-hours and 6 s of an H100.", "These runs were for 3 cuts of its faces together."]}}